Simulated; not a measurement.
{"formula": "Bi3Al5O12", "space_group": "Ia-3d", "property": "electric field gradients and quadrupole couplings", "method": {"name": "r²SCAN", "program": "dft", "known_error": "In our tests on 74 crystals, 83 quadrupole couplings of various elements lay typically 10% from the measured ones, and within 25% four times in five, though small ones can be far off."}, "notes": ["The gradients are for atoms at rest. Vzz is the tensor's principal value of largest size. A coupling is the size of eQVzz/h, for the isotope's tabulated quadrupole moment Q (Stone, IAEA, INDC(NDS)-0833, 2021, and for Bi arXiv:2503.19488). A site's number counts its element's sites in the structure's order. The gradients are calculated with harder PAW data than usual, which can change the gradients at elements other than Bi by about a tenth.", "Spin–orbit coupling is left out, which can move the gradients at and beside Bi. In our tests it moved some heavy elements' by next to nothing, and Bi's in Bi₂Se₃ by over half.", "The remaining notes are on the crystal's structure and ground state.", "With spin–orbit coupling a gap in r²SCAN is usually too narrow, so it needn't be nearer the real one than the gap without."], "caution": "The crystal's structure or ground state is in some doubt; see the notes after the results.", "values": {"sites": {"Bi": {"Vzz_1e21_V_per_m2": -21.4, "asymmetry": 0.79, "Vzz_axis": "along ⟨100⟩", "isotope": "209Bi", "quadrupole_coupling_size_MHz": 218, "highest_NQR_line_MHz": 34.4}, "Al1": {"Vzz_1e21_V_per_m2": 0.28, "asymmetry": 0.0, "isotope": "27Al", "quadrupole_coupling_size_MHz": 0.99, "highest_NQR_line_MHz": 0.297}, "Al2": {"Vzz_1e21_V_per_m2": -1.15, "asymmetry": 0.0, "isotope": "27Al", "quadrupole_coupling_size_MHz": 4.09, "highest_NQR_line_MHz": 1.23}, "O": {"Vzz_1e21_V_per_m2": 1.83, "asymmetry": 0.55, "isotope": "17O", "quadrupole_coupling_size_MHz": 1.13, "highest_NQR_line_MHz": 0.323}}}, "structure": {"cell": {"a": 12.269}, "sites": [["Bi", "24c", 0.125, 0, 0.25], ["Al", "16a", 0, 0, 0], ["Al", "24d", 0.375, 0, 0.25], ["O", "96h", 0.0343, 0.0464, 0.6468]], "relaxed_in": "r²SCAN", "starting_structure": "a calculated one from the Alexandria database"}, "ground_state": {"method": "r²SCAN", "program": "dft", "energy_above_hull_meV_per_atom": 59, "magnetic_order": "none"}, "notes_on_the_results": {"notes": ["By Löwdin's projections, Bi's p orbital along the axis of Vzz holds 0.51 electrons, and the two across it 0.50 each on average. These counts move charge from anions to cations, so they compare only between sites with like neighbours, and to about 0.03 electron. In our tests an imbalance of under 0.2 electron followed the gradient poorly.", "The remaining notes are on the crystal's structure and ground state.", "The ground state's band edges weren't searched for again with spin–orbit coupling, so its gap with that may be too wide.", "Without spin–orbit coupling, a wide gap in r²SCAN of an oxide of Bi is typically within about 10% of the measured edge of absorption."]}, "run_times": {"this_property": ["r²SCAN single point with electric field gradients (80 atoms, 4×4×4 k-mesh, 800 eV cutoff): 32 s on 16 vCPUs (AMD EPYC).", "r²SCAN single point (80 atoms, 4×4×4 k-mesh): 30 s on 16 vCPUs (AMD EPYC).", "Together these used 17 vCPU-minutes."]}}